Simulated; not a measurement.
{"formula": "C11H11IN4O", "space_group": "P-1", "property": "band gap", "method": {"name": "HSE06, without phonons or spin–orbit coupling, but for the values that name the coupling", "program": "dft", "known_error": ""}, "notes": ["The change that spin–orbit coupling makes to the gap is from HSE06 made self-consistent with it.", "Coordinates of k are in the reciprocal axes of the conventional cell."], "values": {"band_gap_eV": 2.59, "gap_type": "indirect, but nearly direct", "valence_top_at": "zone-boundary point k = (0.5, −0.5, 0)", "conduction_bottom_at": "Γ", "least_direct_gap_eV": 2.61, "least_direct_gap_at": "Γ", "band_gap_with_spin_orbit_eV": 2.37, "gap_type_with_spin_orbit": "direct, or nearly so", "least_direct_gap_with_spin_orbit_eV": 2.37}, "structure": {"cell": {"a": 7.292, "b": 8.341, "c": 10.163, "alpha": 98.25, "beta": 103.33, "gamma": 99.79}, "sites": [["C", "2i", 0.0854, 0.4108, 0.2039], ["C", "2i", 0.0947, 0.2214, 0.0056], ["C", "2i", 0.0966, 0.7741, 0.0585], ["C", "2i", 0.1054, 0.5849, 0.8591], ["C", "2i", 0.1691, 0.9307, 0.7204], ["C", "2i", 0.186, 0.3156, 0.1365], ["C", "2i", 0.1821, 0.872, 0.1932], ["C", "2i", 0.1971, 0.1176, 0.9354], ["C", "2i", 0.1824, 0.7463, 0.5367], ["C", "2i", 0.1964, 0.6757, 0.9901], ["C", "2i", 0.3826, 0.8015, 0.6386], ["H", "2i", 0.0692, 0.1483, 0.4482], ["H", "2i", 0.1579, 0.4834, 0.3057], ["H", "2i", 0.1166, 0.6182, 0.537], ["H", "2i", 0.1826, 0.5092, 0.8049], ["H", "2i", 0.1853, 0.7593, 0.4323], ["H", "2i", 0.3348, 0.3152, 0.1831], ["H", "2i", 0.3282, 0.8678, 0.2472], ["H", "2i", 0.3436, 0.6725, 0.0407], ["H", "2i", 0.4421, 0.6952, 0.664], ["H", "2i", 0.4332, 0.9415, 0.8519], ["H", "2i", 0.4837, 0.8816, 0.5993], ["O", "2i", 0.3616, 0.1021, 0.9842], ["N", "2i", 0.0744, 0.8596, 0.5926], ["N", "2i", 0.0896, 0.0292, 0.8034], ["N", "2i", 0.0969, 0.9651, 0.2606], ["N", "2i", 0.3407, 0.8953, 0.7577], ["I", "2i", 0.3782, 0.3181, 0.642]], "relaxed_in": "r²SCAN+rVV10", "starting_structure": "a measured one from the Crystallography Open Database"}, "ground_state": {"method": "r²SCAN+rVV10", "program": "dft", "energy_above_hull_meV_per_atom": 220, "band_gap_eV": 1.91, "band_gap_with_spin_orbit_eV": 1.71, "magnetic_order": "none"}, "notes_on_the_results": {"notes": ["The remaining notes are on the crystal's structure and ground state.", "Its volume ends 5% smaller than in the measured structure from which it began. The calculation leaves out thermal and zero-point expansion."]}, "run_times": {"this_property": ["HSE06 single point with band energies (56 atoms, 24 k-points, bands at 4 k-points): 26 s on 32 vCPUs (AMD EPYC).", "HSE06 single point with band energies (56 atoms, 8 k-points, bands at 1 k-point): 16 s on 16 vCPUs (AMD EPYC).", "HSE06+SOC single point with band energies (56 atoms, 8 k-points, bands at 1 k-point): 2.0 min on 32 vCPUs (Intel Xeon).", "Together these used 84 vCPU-minutes."]}}